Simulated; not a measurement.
{"formula": "Pd8AuSi2", "space_group": "P1", "property": "electric field gradients and quadrupole couplings", "method": {"name": "r²SCAN", "program": "our DFT code", "known_error": "These runs use's own PAW data, which differ from the ground state's."}, "notes": ["The gradients are for atoms at rest. Vzz is the tensor's principal value of largest size. A coupling is the size of eQVzz/h, for the isotope's tabulated quadrupole moment Q (Stone, IAEA, INDC(NDS)-0833, 2021). A site's number counts its element's sites in the structure's order.", "Spin–orbit coupling is left out, which can move the gradients at and beside Au. In our tests it moved some heavy elements' by next to nothing, and Bi's in Bi₂Se₃ by over half."], "caution": "Some of these results are doubtful; see the notes after them.", "structure": {"cell": {"a": 4.708, "b": 5.652, "c": 7.151, "alpha": 111.5, "beta": 102.55, "gamma": 99.85}, "sites": [["Pd", "1a", 0, 0, 0], ["Pd", "1a", 0.0215, 0.8426, 0.3779], ["Pd", "1a", 0.0583, 0.497, 0.9676], ["Pd", "1a", 0.3904, 0.8272, 0.778], ["Pd", "1a", 0.4162, 0.2845, 0.7202], ["Pd", "1a", 0.542, 0.0311, 0.3339], ["Pd", "1a", 0.5891, 0.3459, 0.1336], ["Pd", "1a", 0.7839, 0.5901, 0.5924], ["Au", "1a", 0.1732, 0.3928, 0.3802], ["Si", "1a", 0.62, 0.7002, 0.0409], ["Si", "1a", 0.828, 0.0536, 0.6758]], "relaxed_in": "r²SCAN", "starting_structure": "a calculated one from the Alexandria database"}, "values": {"sites": {"Pd1": {"Vzz_1e21_V_per_m2": 6.25, "asymmetry": 0.53, "isotope": "105Pd", "quadrupole_coupling_size_MHz": 99.8, "highest_NQR_line_MHz": 28.5}, "Pd2": {"Vzz_1e21_V_per_m2": -3.38, "asymmetry": 0.48, "isotope": "105Pd", "quadrupole_coupling_size_MHz": 54.0, "highest_NQR_line_MHz": 15.6}, "Pd3": {"Vzz_1e21_V_per_m2": 4.22, "asymmetry": 0.66, "isotope": "105Pd", "quadrupole_coupling_size_MHz": 67.4, "highest_NQR_line_MHz": 18.9}, "Pd4": {"Vzz_1e21_V_per_m2": 5.37, "asymmetry": 0.11, "isotope": "105Pd", "quadrupole_coupling_size_MHz": 85.7, "highest_NQR_line_MHz": 25.6}, "Pd5": {"Vzz_1e21_V_per_m2": -4.33, "asymmetry": 0.34, "isotope": "105Pd", "quadrupole_coupling_size_MHz": 69.1, "highest_NQR_line_MHz": 20.3}, "Pd6": {"Vzz_1e21_V_per_m2": -4.75, "asymmetry": 0.8, "isotope": "105Pd", "quadrupole_coupling_size_MHz": 75.8, "highest_NQR_line_MHz": 20.7}, "Pd7": {"Vzz_1e21_V_per_m2": 5.69, "asymmetry": 0.1, "isotope": "105Pd", "quadrupole_coupling_size_MHz": 90.8, "highest_NQR_line_MHz": 27.2}, "Pd8": {"Vzz_1e21_V_per_m2": 6.26, "asymmetry": 0.28, "isotope": "105Pd", "quadrupole_coupling_size_MHz": 99.8, "highest_NQR_line_MHz": 29.5}, "Au": {"Vzz_1e21_V_per_m2": 9.63, "asymmetry": 0.3, "Vzz_axis": "at 87° to its shortest bond (to Pd)", "isotope": "197Au", "quadrupole_coupling_size_MHz": 127, "highest_NQR_line_MHz": 64.7}, "Si1": {"Vzz_1e21_V_per_m2": 1.4, "asymmetry": 0.99}, "Si2": {"Vzz_1e21_V_per_m2": 2.17, "asymmetry": 0.4}}}, "ground_state": {"method": "r²SCAN", "program": "our DFT code", "energy_above_hull_meV_per_atom": 70, "magnetic_order": "none"}, "notes_on_the_results": {"notes": ["By Löwdin's projections in our DFT code, Au's d orbitals hold 9.73 electrons, and dxy + dx²−y² − (dxz + dyz)/2 − dz² is −0.05, with z along the axis of Vzz. These counts move charge from anions to cations, so they compare only between sites with like neighbours, and to about 0.03 electron. A positive imbalance makes Vzz more positive, but uneven p orbitals, which aren't counted, often outweigh it.", "The gradient at Pd1, Pd2, Pd3, Pd4, Pd5, Pd6, Pd7 and Pd8 is what is left of large parts that cancel. In our repeats of gradients over 0.3 × 10²¹ V/m² that passed our other checks, our DFT code's and VASP's sizes differed by over a quarter at 3 of 36 sites of Pd.", "The gradient at Au is less sure than the known error says. Those of linear gold(I) were 11 to 38% too small, and those of square-planar gold(III) up to 1.9 mm/s off, most of all where the measured one is near zero.", "At Pd1, Pd2, Pd3, Pd4, Pd5, Pd6, Pd7, Pd8, Si1 and Si2, a coarser mesh of k-points may change the gradient by up to a quarter, or by 0.04 × 10²¹ V/m² where it is small.", "Where the asymmetry is near 1, Vzz's sign and axis say little."]}, "run_times": {"this_property": ["Our DFT code, r²SCAN single point with electric field gradients (11 atoms, 1,260 k-points): 98 s on 16 vCPUs (Intel Xeon).", "Our DFT code, r²SCAN single point with electric field gradients on a coarser k-mesh as a check (11 atoms, 616 k-points): 2.0 min on 4 vCPUs (Intel Xeon).", "Our DFT code, r²SCAN single point (11 atoms, 616 k-points): 97 s on 16 vCPUs (Intel Xeon).", "Together these used 60 vCPU-minutes."]}}